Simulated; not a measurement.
{"formula": "S2O5F2", "space_group": "P-42_1c", "property": "lattice thermal conductivity", "of": {"temperature_K": 300}, "method": {"name": "the phonons' Boltzmann equation by relaxation times, with three-phonon and isotope scattering, and wave-like tunnelling between branches, on forces from r²SCAN+rVV10", "program": "The DFT code and phono3py 4.13, with our own scripts for the force constants", "known_error": "In our tests near 300 K, some in PBEsol, crystals that were too anharmonic for this method or had imaginary modes came out at 0.3 to 4 times the measured value."}, "notes": ["An element's sites are numbered in the order in which the structure lists them.", "The remaining notes are on the crystal's structure and ground state.", "In a crystal of molecules, the gap in r²SCAN+rVV10 was typically 35 to 45% narrower than by G₀W₀ in our tests."], "caution": "Some of these results are doubtful; see the notes after them.", "structure": {"cell": {"a": 7.412, "c": 9.089}, "sites": [["S", "8e", 0.0789, 0.3247, 0.1373], ["O", "4d", 0, 0.5, 0.2226], ["O", "8e", 0.0268, 0.7105, 0.0115], ["O", "8e", 0.1155, 0.2004, 0.2505], ["F", "8e", 0.0943, 0.2407, 0.585]], "relaxed_in": "r²SCAN+rVV10", "starting_structure": "a measured one from the Crystallography Open Database"}, "values": {"conductivity_W_per_m_K": null}, "ground_state": {"method": "r²SCAN+rVV10", "program": "dft", "energy_above_hull_meV_per_atom": 0, "magnetic_order": "none"}, "notes_on_the_results": {"notes": ["The conductivity isn't settled, since the fitted force constants give imaginary phonons, among them one of 15i cm⁻¹ at Z (in the Brillouin zone of P-42_1c), with 62% of its kinetic energy on O (41% on O3 and 13% on O2), 21% on F and 18% on S, so the crystal may be unstable at 0 K in this method, though the error from the fit or the k-points can be as large in a soft mode.", "With the imaginary modes simply left out, phono3py gives 2.0 W/(m K) at 300 K, as a mean over directions, with principal values from 1.8 to 2.5. That is by relaxation times and tunnelling, and without four-phonon scattering. It may be far off, and counts as no value. In our test in DFT, five real crystals with modes of up to 110i cm⁻¹ came out at 0.3 to 1.9 times their measured conductivities.", "Its harmonic spectrum, by frozen waves, leaves it unsettled whether any mode is imaginary. The lowest came out at 17i cm⁻¹ at Z."]}, "run_times": {"this_property": ["Drawing of randomly displaced supercells: 5 s on 4 vCPUs (Intel Xeon).", "r²SCAN+rVV10 single point, 44 runs: from 5 s (144 atoms, 1 k-point) to 80 s (180 atoms, 4 k-points) on 16 vCPUs, summing to 16 min.", "r²SCAN DFPT permittivity and Born charges with their ground state (36 atoms, 3×3×3 k-mesh, further k-points of its own for the field's response): 33 s on 4 vCPUs (AMD EPYC 9R45).", "phono3py, harmonic phonons, after a fit of force constants to given forces (36 atoms, 125 q-points): 2.0 min on 16 vCPUs (Intel Xeon).", "phono3py, phonon Boltzmann transport by relaxation times with three-phonon scattering, after a fit of force constants to given forces (36 atoms, 125 q-points): 2.8 min on 16 vCPUs (Intel Xeon).", "Together these used 5.7 vCPU-hours."]}}